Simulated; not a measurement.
{"series": "Ions by the loss of Br from BBr3L (L neutral), in the gas", "what_changes": "the ligand L", "about": "These values are gathered from the members' own records, and the series may have further members that aren't given here. A pair of members is compared in the methods that have both. The methods disagree on it if two put it in opposite orders, each by more than any stated margin, and it's otherwise too close to tell if one is within that margin. Signs are counted likewise. A percentage is null where the mean size is within the margin. Agreement between methods doesn't show that they're right.", "quantities": [{"quantity": "the threshold at 0 K of dissociative attachment, with the electron on what is lost, in eV"}, {"quantity": "the threshold at 0 K of dissociative ionisation, in eV", "methods_and_checks": ["A threshold is the least energy that an electron has to bring for the parts at rest, with no barrier or resonance calculated, and a negative one means that the step gives out energy. Single points in PySCF, in a triple-zeta basis with diffuse functions (quadruple zeta for CCSD(T)), on ωB97X-D3(BJ) structures, with a shared spin–orbit shift and, unless the value is vertical, zero-point energy. A member may never have been made. Each ion has the lowest form that any start reached. Other isomers weren't searched for, and may lie lower. The check that follows covers only the members that are marked as within it. On 16 measured thresholds of dissociative ionisation (of halomethanes, three hydrides and three carbonyls), ωB97M-V is off by a mean of 0.25 eV (2.1%), which passes the limit of 3% that was set beforehand, as do its trends."], "members": [{"member": "e⁻ + BBr3(CO) → BBr2(CO)⁺ + Br + 2 e⁻ (L = CO, carbonyl)", "ωB97M-V": 10.51, "PBE0-D3(BJ)": 10.65, "r²SCAN-D4": 10.63, "B2GP-PLYP-D3(BJ)": 10.49, "CCSD(T)": 10.54}, {"member": "e⁻ + BBr3(PMe3) → BBr2(PMe3)⁺ + Br + 2 e⁻ (L = PMe3, trimethylphosphine)", "ωB97M-V": 9.33, "PBE0-D3(BJ)": 9.39, "r²SCAN-D4": 9.35, "B2GP-PLYP-D3(BJ)": 9.33, "CCSD(T)": 9.39}, {"member": "e⁻ + BBr3(NHMe2) → BBr2(NHMe2)⁺ + Br + 2 e⁻ (L = NHMe2, dimethylamine)", "ωB97M-V": 9.38, "PBE0-D3(BJ)": 9.45, "r²SCAN-D4": 9.43, "B2GP-PLYP-D3(BJ)": 9.36, "CCSD(T)": 9.45}, {"member": "e⁻ + BBr3(py) → BBr2(py)⁺ + Br + 2 e⁻ (L = py, pyridine)", "ωB97M-V": 8.98, "PBE0-D3(BJ)": 9.06, "r²SCAN-D4": 9.05, "B2GP-PLYP-D3(BJ)": 8.99, "CCSD(T)": 9.07}, {"member": "e⁻ + BBr3(NCMe) → BBr2(NCMe)⁺ + Br + 2 e⁻ (L = NCMe, acetonitrile)", "ωB97M-V": 9.21, "PBE0-D3(BJ)": 9.28, "r²SCAN-D4": 9.25, "B2GP-PLYP-D3(BJ)": 9.24, "CCSD(T)": 9.32}, {"member": "e⁻ + BBr3(OMe2) → BBr2(OMe2)⁺ + Br + 2 e⁻ (L = OMe2, dimethyl ether)", "ωB97M-V": 9.31, "PBE0-D3(BJ)": 9.4, "r²SCAN-D4": 9.38, "B2GP-PLYP-D3(BJ)": 9.29, "CCSD(T)": 9.38}, {"member": "e⁻ + BBr3(thf) → BBr2(thf)⁺ + Br + 2 e⁻ (L = thf, tetrahydrofuran)", "ωB97M-V": 9.04, "PBE0-D3(BJ)": 9.11, "r²SCAN-D4": 9.09, "B2GP-PLYP-D3(BJ)": 9.02, "CCSD(T)": 9.11}, {"member": "e⁻ + BBr3(SMe2) → BBr2(SMe2)⁺ + Br + 2 e⁻ (L = SMe2, dimethyl sulfide)", "ωB97M-V": 9.52, "PBE0-D3(BJ)": 9.59, "r²SCAN-D4": 9.55, "B2GP-PLYP-D3(BJ)": 9.52, "CCSD(T)": 9.59}], "agreement": {"margin": 0.05, "all methods": {"on_each_member's_sign": {"agree": 8, "disagree": 0}, "on_each_pair's_order": {"agree": 23, "disagree": 0, "too_close_to_tell": 5}}, "PBE0-D3(BJ) against ωB97M-V": {"on_each_member's_sign": {"agree": 8, "disagree": 0}, "on_each_pair's_order": {"agree": 24, "disagree": 0, "too_close_to_tell": 4}, "mean_difference": 0.0812, "mean_absolute_difference_as_percent_of_the_mean_size": 0.9, "mean_absolute_difference_in_changes_between_members_as_percent_of_their_mean_size": 5.1}, "r²SCAN-D4 against ωB97M-V": {"on_each_member's_sign": {"agree": 8, "disagree": 0}, "on_each_pair's_order": {"agree": 24, "disagree": 0, "too_close_to_tell": 4}, "mean_difference": 0.0563, "mean_absolute_difference_as_percent_of_the_mean_size": 0.6, "mean_absolute_difference_in_changes_between_members_as_percent_of_their_mean_size": 7.3}, "B2GP-PLYP-D3(BJ) against ωB97M-V": {"on_each_member's_sign": {"agree": 8, "disagree": 0}, "on_each_pair's_order": {"agree": 24, "disagree": 0, "too_close_to_tell": 4}, "mean_difference": -0.005, "mean_absolute_difference_as_percent_of_the_mean_size": 0.2, "mean_absolute_difference_in_changes_between_members_as_percent_of_their_mean_size": 4.3}, "CCSD(T) against ωB97M-V": {"on_each_member's_sign": {"agree": 8, "disagree": 0}, "on_each_pair's_order": {"agree": 25, "disagree": 0}, "mean_difference": 0.0712, "mean_absolute_difference_as_percent_of_the_mean_size": 0.8, "mean_absolute_difference_in_changes_between_members_as_percent_of_their_mean_size": 5.2}}}, {"quantity": "the threshold at 0 K of dissociative attachment, with the electron on what remains, in eV"}]}